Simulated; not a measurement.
{"formula": "K3ErSi3O8(OH)2", "space_group": "Pnma", "property": "band gap", "method": {"name": "HSE06, without phonons or spin–orbit coupling", "program": "our DFT code"}, "notes": ["Real 4f levels can lie within the gap, and absorb light below it.", "The remaining notes are on the crystal's structure and ground state.", "Er is calculated as trivalent, with its 4f electrons held in the core, so their moment and levels are left out. Its PAW file is pslibrary's, regenerated with an added f projector that was set by agreement with VASP."], "structure": {"cell": {"a": 13.142, "b": 13.467, "c": 5.846}, "sites": [["K", "4c", 0.1271, 0.25, 0.0811], ["K", "8d", 0.1378, 0.0152, 0.4137], ["Er", "4c", 0.4596, 0.25, 0.9137], ["H", "8d", 0.0713, 0.0619, 0.8861], ["Si", "4c", 0.2474, 0.25, 0.5854], ["Si", "8d", 0.0985, 0.6035, 0.9129], ["O", "4c", 0.1262, 0.25, 0.5755], ["O", "4c", 0.2963, 0.25, 0.8353], ["O", "8d", 0.0312, 0.6307, 0.1357], ["O", "8d", 0.0428, 0.6306, 0.6767], ["O", "8d", 0.1304, 0.0166, 0.9135], ["O", "8d", 0.2127, 0.6532, 0.9339]], "relaxed_in": "r²SCAN", "starting_structure": "a measured one from the Crystallography Open Database"}, "values": {"band_gap_eV": 6.54, "gap_type": "direct", "valence_top_at": "Γ", "conduction_bottom_at": "Γ", "least_direct_gap_eV": 6.54}, "ground_state": {"method": "r²SCAN", "program": "our DFT code", "energy_above_hull_meV_per_atom": 0, "band_gap_eV": 5.49, "magnetic_order_without_4f_moments": "none"}, "notes_on_the_results": {"on_the_method": {"known_error": "In our tests on 19 crystals other than halides to which it gave over 6 eV, HSE06 missed the measured gap, mostly an edge of absorption, by 0.65 eV on average, and was usually too narrow."}}, "run_times": {"this_property": ["Our DFT code, HSE06 single point with band energies (76 atoms, 6 k-points, bands at 6 k-points): 8.0 min on 32 vCPUs (Intel Xeon)."]}}